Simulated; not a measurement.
{"formula": "K2AgP", "space_group": "Cmcm", "property": "band gap under pressure", "method": {"name": "r²SCAN+rVV10, from cells of slightly less and more volume with the shape and atoms relaxed, at 0 K", "program": "dft", "known_error": "In our tests of r²SCAN on nine mostly stiff crystals without moments, the gap's dE/d ln V was on average 1.0 eV from the measured one and its dE/dP 7 meV per GPa, though a soft crystal's error per GPa can be many times that."}, "notes": ["The remaining notes are on the crystal's structure and ground state.", "The gap in r²SCAN+rVV10 is typically 20 to 30% too narrow, by our tests."], "caution": "Some of these results are doubtful; see the notes after them.", "structure": {"cell": {"a": 9.729, "b": 7.679, "c": 5.873}, "sites": [["K", "8g", 0.1704, 0.3605, 0.25], ["Ag", "4a", 0, 0, 0], ["P", "4c", 0, 0.7458, 0.25]], "relaxed_in": "r²SCAN+rVV10", "starting_structure": "a measured one from the Crystallography Open Database"}, "values": {"gap_slope_with_pressure_meV_per_GPa": 3.6, "gap_slope_with_log_volume_eV": -0.1, "least_direct_gap_slope_with_log_volume_eV": 0.49, "hydrostatic_bulk_modulus_GPa": 27.2}, "ground_state": {"method": "r²SCAN+rVV10", "program": "dft", "energy_above_hull_meV_per_atom": 0, "band_gap_eV": 1.44, "magnetic_order": "none"}, "notes_on_the_results": {"notes": ["With 2% less and more volume (steps of 0.02 in ln V), and the shape and atoms relaxed, the pressure changes by +0.57 and −0.52 GPa, which is a bulk modulus of 27.2 GPa. Each 1% of volume changes a by 0.38%, b by 0.24% and c by 0.38%.", "The r²SCAN+rVV10 gap changes by +1 meV when squeezed and by −3 meV when stretched, so dE/d ln V is −0.10 eV and dE/dP is 3.6 meV per GPa. The two sides differ, so that slope is rough.", "The least direct gap changes by −11 meV when squeezed and by +8 meV when stretched, so its dE/d ln V is 0.49 eV and its dE/dP is −17.9 meV per GPa.", "A slope of under 1 eV in the volume is within the method's error, so even its sign is unsure."]}, "run_times": {"this_property": ["r²SCAN+rVV10 relaxation in a fixed cell, 6 runs (8 atoms, 180 k-points): from 6 s (1 step) to 12 s (4 steps) on 16 vCPUs (AMD EPYC), summing to 53 s.", "r²SCAN+rVV10 single point with band energies, 3 runs (8 atoms, bands at 58 k-points): from 11 s to 12 s (both of those: 48 k-points) on 4 vCPUs (AMD EPYC), summing to 34 s.", "Together these used 16 vCPU-minutes."]}}